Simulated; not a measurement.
{"formula": "CoFeS3", "space_group": "Cmc2_1", "property": "altermagnetism and spin splitting", "method": {"name": "r²SCAN", "program": "dft", "known_error": "Its classing of a given order agreed with a second analysis for all 137 antiferromagnets in our tests, so it is as sure as the calculated order and structure."}, "notes": ["The remaining notes are on the crystal's structure and ground state.", "Without a U, r²SCAN can turn an insulating sulfide or selenide with moments into a metal, as r²SCAN did GaV₄S₈ in our tests, though most such metals had no gap in HSE06 either.", "r²SCAN can give a metal moments that are too large, or that the real one lacks, and can choose the wrong order."], "structure": {"cell": {"a": 3.312, "b": 17.487, "c": 4.623}, "sites": [["Co", "4a", 0, 0.0226, 0], ["Fe", "4a", 0, 0.3266, 0.0095], ["S", "4a", 0, 0.1341, 0.2157], ["S", "4a", 0, 0.2105, 0.8112], ["S", "4a", 0, 0.4446, 0.1977]], "relaxed_in": "r²SCAN", "starting_structure": "a calculated one from the Alexandria database"}, "values": {"is_altermagnet": false, "best_other_order_less_best_altermagnet_meV_per_magnetic_atom": -31}, "ground_state": {"method": "r²SCAN", "program": "dft", "energy_above_hull_meV_per_atom": 118, "magnetic_order": "antiferromagnetic"}, "notes_on_the_results": {"notes": ["In the calculated order, spins are opposed in all of the Co–Co pairs at 2.44 Å and in all at 3.31 Å. The real crystal's pattern can be another.", "It isn't an altermagnet, since a translation takes one spin's atoms to the other's, which makes the two spins' bands the same at every k-point. Of the orders that were searched, the best altermagnet lies 31 meV per Co higher. That compares the best order of each sort on the structure and k-points of the search's rougher runs, and so leaves out what each gains by relaxing."]}}